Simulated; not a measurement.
{"formula": "Fe2Nb2O7", "space_group": "C2/m", "property": "electric field gradients and quadrupole couplings", "method": {"name": "r²SCAN+U (U = 2.5 eV on Fe)", "program": "dft", "known_error": "In our tests on 74 crystals, none a known magnet or with a U, 83 quadrupole couplings lay typically 10% from the measured ones, but small ones can be far off, and in four salts with nearly degenerate d orbitals Fe's Mössbauer splittings were mostly 1.6 to 3 times too large."}, "notes": ["The gradients are for atoms at rest. Vzz is the tensor's principal value of largest size. A coupling is the size of eQVzz/h, for the isotope's tabulated quadrupole moment Q (Stone, IAEA, INDC(NDS)-0833, 2021). A site's number counts its element's sites in the structure's order.", "The gradients are those of the magnetic state, whose order, uneven filling of the orbitals or slight distortion can give a site a gradient or an asymmetry that the structure's symmetry forbids. Where it makes a site's atoms differ, the largest is given. An NQR line leaves out the hyperfine field of that order, which would split it.", "The remaining notes are on the crystal's structure and ground state.", "In our tests on oxides, the gap in r²SCAN with a U missed measured ones by 0.5 eV on average, and was about as often too wide as too narrow.", "r²SCAN+U can choose the wrong magnetic order, or give one to a crystal that really has none."], "caution": "Some of these results are doubtful; see the notes after them.", "structure": {"cell": {"a": 6.61, "b": 8.908, "c": 5.254, "beta": 100.19}, "sites": [["Fe", "4g", 0, 0.3086, 0], ["Nb", "4i", 0.2572, 0, 0.3918], ["O", "2c", 0, 0, 0.5], ["O", "4i", 0.4336, 0, 0.7234], ["O", "8j", 0.2322, 0.1737, 0.1992]], "relaxed_in": "r²SCAN+U (U = 2.5 eV on Fe)", "starting_structure": "a calculated one from the Open Quantum Materials Database"}, "values": {"sites": {"Fe": {"Vzz_1e21_V_per_m2": 18.3, "asymmetry": 0.45}, "Nb": {"Vzz_1e21_V_per_m2": -3.55, "asymmetry": 0.7, "Vzz_axis": "at 58° to its shortest bond (to O)", "isotope": "93Nb", "quadrupole_coupling_size_MHz": 27.5, "highest_NQR_line_MHz": 4.4}, "O1": {"Vzz_1e21_V_per_m2": -0.76, "asymmetry": 0.87, "isotope": "17O", "quadrupole_coupling_size_MHz": 0.469, "highest_NQR_line_MHz": 0.127}, "O2": {"Vzz_1e21_V_per_m2": 1.72, "asymmetry": 0.35, "isotope": "17O", "quadrupole_coupling_size_MHz": 1.07, "highest_NQR_line_MHz": 0.312}, "O3": {"Vzz_1e21_V_per_m2": 2.33, "asymmetry": 0.93, "isotope": "17O", "quadrupole_coupling_size_MHz": 1.44, "highest_NQR_line_MHz": 0.385}}}, "ground_state": {"method": "r²SCAN+U", "program": "dft", "energy_above_hull_meV_per_atom": 62, "magnetic_order": "antiferromagnetic"}, "notes_on_the_results": {"notes": ["By Löwdin's projections, Nb's d orbitals hold 3.09 electrons, and dxy + dx²−y² − (dxz + dyz)/2 − dz² is −0.06, with z along the axis of Vzz. These counts move charge from anions to cations, so they compare only between sites with like neighbours, and to about 0.03 electron. A positive imbalance makes Vzz more positive, but uneven p orbitals, which aren't counted, often outweigh it.", "Where the asymmetry is near 1, Vzz's sign and axis say little.", "The remaining notes are on the crystal's structure and ground state.", "The lowest calculated mixture of competing phases rests on the fitted energy of Fe, with which that metal's compounds are usually off by 0.1 eV for each of its atoms, and seldom by over 0.3. Alloys and other metal-rich compounds of Fe are left out in r²SCAN+U, and one of them might lower the mixture.", "The electrons with a U may settle in several states, and this is the lowest that a search found in this cell."]}, "run_times": {"this_property": ["r²SCAN+U single point with electric field gradients (22 atoms, 144 k-points, spin-polarised): 23 s on 16 vCPUs (AMD EPYC).", "r²SCAN+U single point (22 atoms, 144 k-points, spin-polarised): 31 s on 16 vCPUs (AMD EPYC).", "Together these used 14 vCPU-minutes."]}}